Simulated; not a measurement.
{"film": "amorphous In–Ga–Zn oxide (In:Ga:Zn = 2:2:1)", "defect": "one N in place of an O", "series": "N atoms in place of O in amorphous In–Ga–Zn oxide (In:Ga:Zn = 2:2:1), from site to site", "method": "Plane-wave PAW DFT in our DFT code, at the one k-point (¼, ¼, ¼) and at the film's own fixed lattice. r²SCAN found the structures, with the middle of a smooth cutoff at 330 eV in the searches and then at 540 eV. HSE06, DD-PBE0 and HISS are single points at those structures, at 510 eV. DD-PBE0 has 1/ε∞ = 0.278 of exact exchange, by the film's calculated ε∞, and HISS is a double range-separated hybrid. An even number of electrons was relaxed without spin, and then tested for a lower magnetic state in r²SCAN, but not in the hybrids. \"HSE06, relaxed\" is no single point, but has each structure converged again in HSE06. At each charge DFT relaxed starting structures about the site. Where a first round of those gave a form of the wanted sort, with an even number of electrons, a learned potential proposed more. The lowest form of that sort was taken, which needn't be the lowest in the cell. Where hops were searched, it then settled, step by step, into any lower minimum that it reaches with its charge kept, either over less than 0.2 eV or, if that minimum is no hop away, by a way no higher than its lowest hop. The film wasn't annealed about it. At −1 it's the ion N³⁻ at the chosen O's site, or within 2.5 Å of it. At 0 that N has one hole, and at +1 it's bonded to a neighbouring O, wherever the two then lie. A lone N with two holes, or one that is bonded to several O, wasn't searched. A single hole counts as trapped if two atoms have at least 0.45 of its spin in r²SCAN, by Hirshfeld's moments. r²SCAN tends to spread a hole, and to distort the film too little about it. It may find none where a hybrid would, and the hybrids' single points may bind one too weakly. That, or a missed form, would make the correlation energy U too low. A formation energy has the Fermi level at the same method's conduction edge, counts N from ½N₂ and O from ½O₂ at rest, and has Kumagai and Oba's correction for a charge's images. A level (q/q′) is the Fermi level at which those charges' lowest forms tie. Unless they say otherwise, levels are counted from the same method's conduction edge in the perfect cell, with its atoms at rest, so a positive one is in the band. The valence edge is that cell's highest filled level, and a level under it means that the holes would rather be in the band. Two charges' forms may lie at different places, and what is calculated from both then includes the energy of that move. The edges are from a 2×2×2 mesh through Γ. Electrons that spread over more than a quarter of the atoms are the band's, and give no value. Atoms' charges and spins, lengths and harmonic wavenumbers are r²SCAN's, the last with all but the defect's own atoms held. A free energy adds the ideal gases, those atoms' modes and an O₂'s spin states, less the chosen O's three modes for each O of the film that those atoms include or replace, and no other change in the film's vibrations or edges. To see whether the glass itself had relaxed, each of r²SCAN's forms was undone and relaxed, which can miss a gain. A form one hop away wasn't, and may include one. It's the end of a hop that was recorded, and others may end lower. In, Ga and Zn count as bonded to O, F or N within 2.65, 2.35 and 2.5 Å, and to Cl within 0.35 more. Two anions are bonded within 2.1 Å, or 2.3 with Cl. A metal's count of O leaves out an added O₂. Its bond to O is broken or made if it passes that length by 0.15 Å on both sides. Coordinates are in Å from the middle of the defect's anions, or from the O that has most of a lone hole, as are a form's distances to the chosen site and to other forms. The film's change leaves out any atom that is added or taken out, with its bonds.", "film's_making": "The film is modelled by 8 cubic, periodic and stoichiometric cells of 168 atoms, with no surface and no hydrogen of their own. A learned potential cooled each from a melt, at 10 K/ps from 1,900 to 700 K, at no pressure. r²SCAN relaxed the cells to zero pressure, though a cube keeps a shear stress of about 1 GPa, and aged them: it put a vacancy (neutral, and +2) or a proton at each O, or a hydride beside each metal atom, relaxed, undid that and relaxed again, and kept any form that was over 0.04 eV lower with no O–O or metal–metal bond. A wider search can still find lower ones. A sputtered or ALD film isn't made so, and its structure may differ.", "known_errors": "At 30 sites of ten such defects in three compositions, r²SCAN's search was repeated with up to twice the starts and other random shakes. Of their 55 forms, 51 kept their energy within 0.05 eV. The other four differed by 0.3 to 0.5 eV (20 to 35% of r²SCAN's mean gap), two each way, so a search can miss a lower form. In cells four times as large, relaxed again in r²SCAN at the lower cutoff and with no new search, 55 formation energies moved by 0.13 eV, and 39 levels by 0.12 (root mean squares; both about 9% of that gap). Those of charged added O, of two holes and of two trapped electrons moved by up to 0.5. At the same structures, 16 r²SCAN levels differed in VASP by 0.04 eV, and 47 formation energies by 0.08 (root mean squares; 3 and 6% of that gap). From each method's conduction edge, 27 two-electron levels of added O, and of N, F or Cl in an O's place, lay on average 0.60 eV higher in r²SCAN than in the RPA with G₀W₀'s edge, and 0.42 higher in HSE06 (20 and 14% of G₀W₀'s gap). DD-PBE0's and HISS's differed from the RPA's by 2 and 4% of it (root mean squares).", "lab_check": "No energy or level of this defect in an amorphous film was compared with a measurement, so those and their trends with composition are unchecked. In crystals, the enthalpies of making Zn₃N₂, GaN and InN from their metals' oxides and N₂, with O₂ given off, were compared with measured ones, at 298 K and with r²SCAN's harmonic modes. HSE06's were 8% too low (0.39 eV for each N; a root mean square), which misses our bar of 0.2 eV, DD-PBE0's 8%, r²SCAN's 6% and HISS's 3%. HSE06's changes between metals were off by 22% of the measured changes, within our bar of 50%. In crystalline ZnO, the (0/−1) level's depth under the conduction edge was compared with a measured optical threshold. HSE06's was 45% too shallow (0.95 eV), which misses our bar of 0.3 eV, r²SCAN's 72%, DD-PBE0's 30% and HISS's 27%, though a threshold can overstate a level's depth. There HSE06 puts most of the neutral form's hole on N, as is observed. The level's change between oxides is unchecked. HSE06's gap of amorphous InGaZnO₄ is 21% under measured ones, and DD-PBE0's and HISS's are 8 to 9% over.", "cell": {"atoms": "In28 Ga28 Zn14 O98", "side_Å": 13.07, "film's_density_g/cm³": 5.88}, "site": "cell 4, site 80 (In2Ga), an O that was chosen at random, apart from its cell's others", "that_O_in_the_perfect_film": {"its_metals_(and_how_many_O_each_has)": "Ga at 1.79 Å (4 O), In at 2.10 Å (6 O), In at 2.12 Å (6 O)", "Bader_charge_e": -1.3, "electron's_potential_energy_over_the_mean_at_O_eV": 0.16, "atoms_within_3.5_Å_of_it_xyz": "O 0.00 0.00 0.00; Ga -1.18 1.34 0.08; In 1.71 -0.40 -1.15; In 0.64 -1.38 1.49; O 2.54 -0.23 0.97; O 1.01 -2.50 -0.51; O -2.44 0.71 1.34; O -2.05 1.68 -1.53; O -1.40 -2.30 1.49; O -0.50 3.00 0.51; O -1.88 -1.86 -1.75; O 0.67 -0.03 3.13; O 0.74 -1.13 -3.01; Ga -2.83 -1.09 1.39; O 2.73 1.35 -1.71"}, "cell's_gap_eV": {"r²SCAN": 1.61, "HSE06": 2.73, "DD-PBE0": 3.7, "HISS": 3.65, "HSE06, relaxed": 2.79}, "calculated_static_permittivity_in_the_correction": 12.5, "charges": [{"charge": "+1", "starting_structures": "33", "it_is": "N bonded to an O", "bonds": ["O–N at 1.496 Å"], "its_anions": [{"atom": "O", "its_metals_(and_how_many_O_each_has)": "In at 2.17 Å (6 O)", "Bader_charge_e": -0.83}, {"atom": "N", "its_metals_(and_how_many_O_each_has)": "Ga at 1.92 Å (3 O), In at 2.17 Å (5 O), In at 2.22 Å (4 O)", "Bader_charge_e": -0.9}], "from_the_chosen_site_Å": 1.32, "film's_change": {"furthest_move": "O by 1.12 Å", "move_over_0.5_Å": "2 O and 1 Ga", "bonds_broken": "2 In–O and 1 Ga–O", "bonds_made": "1 In–O and 1 Ga–O"}, "atoms_within_3.5_Å_xyz": "O -0.51 -0.41 -0.36; N 0.51 0.41 0.36; Ga -0.44 2.04 0.70; In -0.18 -2.51 0.11; In 2.49 0.40 -0.52; In 1.32 -0.49 2.22; O 1.79 -2.12 -0.36; O -0.67 -1.53 2.29; O 1.51 -0.21 -2.44; O -1.33 2.52 -0.86; Ga -2.07 -0.29 2.12; O -1.64 1.51 2.06; In -0.62 -0.49 -3.06; O -3.36 -0.30 0.80", "its_own_atoms'_wavenumbers_cm⁻¹": [787, 676, 522, 408, 328, 234], "highest_filled_Kohn–Sham_level,_where_it's_over_the_valence_edge_and_lies_at_the_defect,_from_the_conduction_edge_eV": {"HSE06": -2.48, "DD-PBE0": -3.44, "HISS": -3.35, "HSE06, relaxed": -2.34}, "formation_energy_eV": {"r²SCAN": 6.04, "HSE06": 6.27, "DD-PBE0": 6.77, "HISS": 7.11, "HSE06, relaxed": 6.28}, "of_which_the_images'_correction_in_r²SCAN_eV": 0.11, "to_add_for_a_free_energy_eV": {"against": "1 bar of N₂ and 0.2 bar of O₂"}}, {"charge": "0", "starting_structures": "6, of which 1 shared their charge with a band, or had no bond to hold it", "its_anions": [{"atom": "N", "its_metals_(and_how_many_O_each_has)": "Ga at 1.85 Å (3 O), In at 2.12 Å (5 O), In at 2.15 Å (5 O)", "Bader_charge_e": -1.12, "spin": 0.81}], "atoms_with_at_least_0.1_of_the_hole's_spin": [{"atom": "N", "its_metals_(and_how_many_O_each_has)": "Ga at 1.85 Å (3 O), In at 2.12 Å (5 O), In at 2.15 Å (5 O)", "Bader_charge_e": -1.12, "spin": 0.81, "is_the_defect's_own_atom": true}], "from_the_chosen_site_Å": 0.05, "film's_change": {"furthest_move": "O by 0.08 Å"}, "atoms_within_3.5_Å_xyz": "N 0.00 0.00 0.00; Ga -1.26 1.35 0.09; In 1.71 -0.44 -1.18; In 0.60 -1.43 1.50; O 2.51 -0.22 0.98; O 0.99 -2.59 -0.54; O -2.51 0.70 1.34; O -0.56 2.99 0.53; O -2.12 1.69 -1.53; O -1.47 -2.34 1.50; O -1.89 -1.86 -1.71; O 0.66 -0.08 3.16; O 0.70 -1.18 -3.02; Ga -2.88 -1.11 1.41; O 2.72 1.33 -1.73", "formation_energy_eV": {"r²SCAN": 4.53, "HSE06": 4.56, "DD-PBE0": 4.56, "HISS": 4.62, "HSE06, relaxed": 4.56}}, {"charge": "−1", "starting_structures": "24", "it_is": "a nitride ion", "its_anions": [{"atom": "N", "its_metals_(and_how_many_O_each_has)": "Ga at 1.82 Å (3 O), In at 2.05 Å (4 O), In at 2.06 Å (4 O)", "Bader_charge_e": -1.51}], "from_the_chosen_site_Å": 0.3, "film's_change": {"furthest_move": "O by 0.76 Å", "move_over_0.5_Å": "1 O", "bonds_broken": "1 In–O", "bonds_made": "1 In–O"}, "atoms_within_3.5_Å_xyz": "N 0.00 0.00 0.00; Ga -1.02 1.50 0.16; In 0.70 -0.96 1.67; In 1.77 -0.02 -1.04; O -2.35 0.98 1.45; O 2.70 0.15 1.13; O -1.35 -2.09 1.63; O -1.82 -1.64 -1.71; O 1.14 -2.72 -0.98; O -1.95 1.99 -1.42; O 0.79 -0.72 -2.96; In -0.80 -3.01 -0.49; Ga -2.73 -0.82 1.48; O -0.39 3.21 0.60; O 0.83 0.31 3.33", "its_own_atoms'_wavenumbers_cm⁻¹": [788, 595, 324], "highest_filled_Kohn–Sham_level,_where_it's_over_the_valence_edge_and_lies_at_the_defect,_from_the_conduction_edge_eV": {"r²SCAN": -0.61, "HSE06": -1.47, "DD-PBE0": -2.4, "HISS": -2.21, "HSE06, relaxed": -1.51}, "formation_energy_eV": {"r²SCAN": 4.27, "HSE06": 4.05, "DD-PBE0": 3.67, "HISS": 3.92, "HSE06, relaxed": 4.0}, "of_which_the_images'_correction_in_r²SCAN_eV": 0.12, "to_add_for_a_free_energy_eV": {"against": "1 bar of N₂ and 0.2 bar of O₂", "100 °C": -0.05}}], "between_the_charges'_forms_in_r²SCAN_Å": {"+1 and 0": 1.3, "+1 and −1": 1.0, "0 and −1": 0.3}, "levels_from_the_conduction_edge_eV": {"(+1/−1)": {"r²SCAN": -0.88, "HSE06": -1.11, "DD-PBE0": -1.55, "HISS": -1.59, "HSE06, relaxed": -1.14}, "(+1/0)": {"r²SCAN": -1.51, "HSE06": -1.71, "DD-PBE0": -2.21, "HISS": -2.48, "HSE06, relaxed": -1.72}, "(0/−1)": {"r²SCAN": -0.25, "HSE06": -0.51, "DD-PBE0": -0.89, "HISS": -0.7, "HSE06, relaxed": -0.55}}, "those_levels_over_the_valence_edge_eV": {"(+1/−1)": {"r²SCAN": 0.73, "HSE06": 1.62, "DD-PBE0": 2.15, "HISS": 2.06, "HSE06, relaxed": 1.66}, "(+1/0)": {"r²SCAN": 0.1, "HSE06": 1.02, "DD-PBE0": 1.49, "HISS": 1.17, "HSE06, relaxed": 1.07}, "(0/−1)": {"r²SCAN": 1.36, "HSE06": 2.22, "DD-PBE0": 2.81, "HISS": 2.95, "HSE06, relaxed": 2.24}}, "correlation_energy_U,_the_second_electron's_level_less_the_first's_eV": {"r²SCAN": 1.26, "HSE06": 1.2, "DD-PBE0": 1.32, "HISS": 1.78, "HSE06, relaxed": 1.17}, "stablest_of_these_charges_at_the_conduction_edge,_before_any_hop": {"r²SCAN": "−1", "HSE06": "−1", "DD-PBE0": "−1", "HISS": "−1", "HSE06, relaxed": "−1"}, "those_methods_agree_on_it": true, "repeats": [{"method": "r²SCAN in VASP 6.6.1, with its usual PAW potentials (In_d, Ga_d, Zn, O and N), at 600 eV and at the same k-point and structures. Where a filled level lies within 0.5 eV of the conduction edge, the lower of a singlet and a triplet is taken. A charged cell's PBEsol start warns of BRMIX, as it begins from neutral atoms. The gases, the alignment, the gap and the edge are VASP's own, the last two from a run at Γ alone.", "cell's_gap_eV": 1.58, "formation_energy_by_charge_eV": {"+1": 5.93, "−1": 4.22}, "level_(+1/−1)_from_the_conduction_edge_eV": -0.85}], "note_on_the_runs": "A run of rough relaxations has up to four, with the time of all and the steps of the longest.", "run_times": ["rough r²SCAN relaxations of a search, in our DFT code, 25 runs (168 atoms): 103 to 1,006 s each on 4 vCPUs (AMD EPYC, Intel Xeon).", "relaxations with a learned potential, and not DFT, 2 runs (168 atoms): 7 s each on one shared H100.", "r²SCAN relaxation and single point, in our DFT code, 3 runs (168 atoms): 187 to 1,122 s each on 8 vCPUs (AMD EPYC, Intel Xeon).", "single points in HSE06, DD-PBE0, HISS, with the search for lower states, in our DFT code, 3 runs (168 atoms): 45 to 107 s each on one H100.", "HSE06 relaxation and single point, in our DFT code, 3 runs (168 atoms): 24 to 44 s each on one H100.", "r²SCAN force constants by finite differences, in our DFT code, 3 runs (168 atoms): 267 to 742 s each on 8 vCPUs (AMD EPYC, Intel Xeon).", "the molecule N₂ in each method, with its modes, in our DFT code (2 atoms): 272 s on 8 vCPUs (Intel Xeon).", "the molecule O₂ in each method, in our DFT code (2 atoms): 53 s on one H100.", "rough r²SCAN relaxations of a search, in our DFT code (168 atoms): 49 s on 8 vCPUs (AMD EPYC).", "r²SCAN relaxation and single point, in our DFT code (168 atoms): 19 s on one H200.", "single points in HSE06, DD-PBE0, HISS, with the search for lower states, in our DFT code (168 atoms): 63 s on one H200.", "HSE06 relaxation and single point, in our DFT code (168 atoms): 26 s on one H200.", "single points in r²SCAN, HSE06, DD-PBE0, HISS, with the search for lower states, in our DFT code (168 atoms): 133 s on one H200.", "single points in HSE06, with the search for lower states, in our DFT code (168 atoms): 43 s on one H200."]}